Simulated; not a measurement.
{"formula": "CsCo2InCl8", "space_group": "R-3", "property": "band gap", "method": {"name": "HSE06, without phonons or spin–orbit coupling", "program": "dft", "known_error": "In our tests on 44 magnetic insulators of 3d metals, HSE06 missed the measured gap, mostly an edge of absorption, by 0.7 eV on average, and was usually too wide."}, "notes": ["HSE06's band edges were sought on its k-mesh, at points where the ground state's bands lie at or near their edges, and where its own levels pointed to a narrower gap. So a place that symmetry doesn't fix is usually taken from those bands, and is only rough.", "Excitations within a partly filled d shell can absorb light far below this gap.", "HSE06 with spin–orbit coupling isn't set up here for magnets.", "Spin–orbit coupling, which is left out, may change this gap.", "Coordinates of k are in the reciprocal axes of the conventional cell.", "The remaining notes are on the crystal's structure and ground state.", "r²SCAN+U+rVV10 can choose the wrong magnetic order, or give one to a crystal that really has none."], "caution": "The crystal's structure or ground state is in some doubt; see the notes after the results.", "values": {"band_gap_eV": 3.74, "gap_type": "indirect, but nearly direct", "valence_top_at": "near k = (0.32, 0.32, 0.05)", "conduction_bottom_at": "Γ", "least_direct_gap_eV": 3.76, "least_direct_gap_at": "Γ", "band_gap_with_spin_orbit_eV": null, "sizes_of_the_largest_moments_within_atomic_spheres_μB": {"Co": 2.57}}, "structure": {"cell": {"a": 6.305, "c": 27.314}, "sites": [["Cs", "3a", 0, 0, 0], ["Co", "6c", 0, 0, 0.2452], ["In", "3b", 0, 0, 0.5], ["Cl", "6c", 0, 0, 0.3259], ["Cl", "18f", 0.017, 0.336, 0.5534]], "relaxed_in": "r²SCAN+U+rVV10 (U = 2.3 eV on Co)", "starting_structure": "a calculated one from the Alexandria database"}, "ground_state": {"method": "r²SCAN+U+rVV10", "program": "dft", "energy_above_hull_meV_per_atom": 61, "band_gap_eV": 2.85, "magnetic_order": "antiferromagnetic", "kind_of_order_is_decided_in_this_method": false}, "notes_on_the_results": {"notes": ["The remaining notes are on the crystal's structure and ground state.", "The magnetic order is undecided, since the lowest states are too close to rank with confidence.", "The gap depends on the order: in r²SCAN+U+rVV10 and on the same k-points, another state, with a net moment of 6.0 μB per formula unit, has a gap that is 0.19 eV narrower."]}, "run_times": {"this_property": ["HSE06 single point with band energies (12 atoms, 25 k-points, bands at 5 k-points, spin-polarised): 70 s on 16 vCPUs (Intel Xeon)."]}}